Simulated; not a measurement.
{"formula": "KPt(PO4)2", "space_group": "P-3", "property": "band gap", "method": {"name": "HSE06, without phonons or spin–orbit coupling", "program": "dft", "known_error": "We have no test on such magnets, and in our tests on 44 magnetic insulators of 3d metals HSE06 missed the measured gap by 0.7 eV on average."}, "notes": ["The least direct gap is taken within one spin.", "HSE06's band edges were sought on its k-mesh, at points where the ground state's bands lie at or near their edges, and where its own levels pointed to a narrower gap. So a place that symmetry doesn't fix is usually taken from those bands, and is only rough.", "HSE06 with spin–orbit coupling isn't set up here for magnets.", "Spin–orbit coupling, which is left out, may change this gap.", "Coordinates of k are in the reciprocal axes of the conventional cell.", "The remaining notes are on the crystal's structure and ground state.", "Without a U, r²SCAN can turn an insulating oxide or halide with moments into a metal.", "r²SCAN can give a metal moments that are too large, or that the real one lacks, and can choose the wrong order."], "caution": "Some of these results are doubtful; see the notes after them.", "values": {"band_gap_eV": 0.09, "gap_type": "indirect", "valence_top_at": "near k = (0.1, 0.3, 0.14)", "conduction_bottom_at": "Γ", "least_direct_gap_eV": 0.32, "least_direct_gap_at": "Γ", "band_gap_with_spin_orbit_eV": null, "sizes_of_the_largest_moments_within_atomic_spheres_μB": {"Pt": 0.29}}, "structure": {"cell": {"a": 4.737, "c": 8.434}, "sites": [["K", "1a", 0, 0, 0], ["Pt", "1b", 0, 0, 0.5], ["P", "2d", "1/3", "2/3", 0.2972], ["O", "2d", "1/3", "2/3", 0.1204], ["O", "6g", 0.0343, 0.3482, 0.3607]], "relaxed_in": "r²SCAN", "starting_structure": "a calculated one from the Alexandria database"}, "ground_state": {"method": "r²SCAN", "program": "dft", "energy_above_hull_meV_per_atom": 53, "band_gap_eV": 0.0, "band_gap_with_spin_orbit_eV": 0.0, "magnetic_order": "ferromagnetic", "kind_of_order_is_decided_in_this_method": false}, "notes_on_the_results": {"notes": ["Both edges belong to the minority spin.", "HSE06 can hold up moments and open a false gap in a compound of a 4d or 5d metal that is really a metal, as many ruthenates and molybdates are.", "The remaining notes are on the crystal's structure and ground state.", "The magnetic order is undecided, since the lowest states are too close to rank with confidence.", "The Pt ions lie on a symmetry axis and, by a rough count from the net moment, may have their d level partly filled. Uniform strains that split it led to no clearly lower state, but no run started from a Jahn–Teller distortion that alternates from ion to ion. So r²SCAN could have missed a gap that needs such a distortion, or an order of the orbitals or charges.", "The ground state's Fermi level lies about 0.3 eV below a gap of about 2.5 eV, with 1 hole between them for every 12 atoms.", "Spin–orbit coupling takes the ground state's density of states at the Fermi level from 0.25 to 0.16 per eV per atom.", "Spin–orbit coupling takes the ground state's largest spin moment from 0.23 to 0.15 μB."]}, "run_times": {"this_property": ["HSE06 single point with band energies, 2 runs (12 atoms, 144 k-points, spin-polarised): 71 s (bands at 3 k-points) and 1.8 min (bands at 4 k-points) on 16 vCPUs (Intel Xeon).", "PBEsol+U single point (12 atoms, 18 k-points, spin-polarised): 13 s on 4 vCPUs (Intel Xeon).", "HSE06 single point (12 atoms, 144 k-points, spin-polarised): 71 s on 16 vCPUs (Intel Xeon).", "Together these used 68 vCPU-minutes."]}}